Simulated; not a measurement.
{"formula": "CuTiSnS4", "space_group": "Imma", "property": "magnetic ground state among collinear orders", "method": {"name": "r²SCAN", "program": "dft", "known_error": "On metals with no moment on V to Ni or in an f shell in our tests, it told rightly whether a magnet has a net moment or is an antiferromagnet in 4 of 7, gave moments to 7 of 18 that have no magnetic order, and made weak magnets' moments several times too large. Its competing phases and elements may have used any of our builds. Put on one zero, their energies agreed within 0.13 meV per atom in nine of ten, but about one magnetic run in fifty ended in another state."}, "notes": ["The moments are spins alone, and a site's is that within a sphere whose radius is about 0.4 of its atom's shortest bond.", "The values with spin–orbit coupling rest on a further run, with no atom moved and the spins started along c. All the others leave it out.", "Without a U, r²SCAN can turn an insulating sulfide or selenide with moments into a metal, as r²SCAN did GaV₄S₈ in our tests, though most such metals had no gap in HSE06 either."], "caution": "Some of these results are doubtful; see the notes after them.", "structure": {"cell": {"a": 7.121, "b": 7.367, "c": 10.431}, "sites": [["Cu", "4e", 0, 0.25, 0.6298], ["Ti", "4c", 0.25, 0.25, 0.25], ["Sn", "4a", 0, 0, 0], ["S", "8h", 0, 0.0141, 0.2491], ["S", "8i", 0.2427, 0.25, 0.4842]], "relaxed_in": "r²SCAN", "starting_structure": "a calculated one from the Materials Project"}, "values": {"magnetic_order": "antiferromagnetic", "kind_of_order_is_decided_in_this_method": true, "net_moment_μB_per_formula_unit": 0.0, "site_moments_μB": {"Ti": [0.39, -0.39]}, "with_spin_orbit": {"sizes_of_spin_moments_μB": {"Ti": 0.38}}, "without_it_on_the_same_k_points": {"sizes_of_spin_moments_μB": {"Ti": 0.38}}, "list_of_orders": [{"order": "the ground state's order (spins opposed in all of the Ti–Ti pairs at 3.56 Å and none at 6.38 Å)", "energy_meV_per_magnetic_atom": -5.8}, {"order": "spins opposed in all of the Ti–Ti pairs at 3.56 Å and half at 6.38 Å", "energy_meV_per_magnetic_atom": -1.2}, {"order": "spins opposed in all of the Ti–Ti pairs at 3.56 Å and all at 6.38 Å", "energy_meV_per_magnetic_atom": -0.7}, {"order": "parallel spins", "energy_meV_per_magnetic_atom": 0}]}, "ground_state": {"method": "r²SCAN", "program": "dft", "energy_above_hull_meV_per_atom": 21}, "notes_on_the_results": {"notes": ["By their coarse meshes of k-points, the list's energies can be several meV off.", "Spins are opposed in all of the Ti–Ti pairs at 3.56 Å. The spins form alternating (100) layers, 3.6 Å apart. DFT often gives a metal weak moments that the real one lacks, so this one's may not be real.", "This is the lowest state found from ten collinear starts. The list's distances and energies, per Ti, are from rougher runs with fewer k-points, on the structure relaxed from parallel spins. With the full k-points, and relaxed only where that promised a gain, this state lies 5.1 meV per Ti below parallel spins. Relaxing this order promised next to no gain, so its structure is the one to which the parallel start relaxed. The list leaves out further states, from +4.0 up."]}}